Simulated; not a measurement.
{"formula": "MgCdO2", "space_group": "R3m", "property": "point defect", "of": {"defect": "Ni on Mg's site"}, "method": {"name": "r²SCAN supercell at one k-point, searched from several starting structures in PBEsol, relaxed in VASP, given its energies by single points in our DFT code, corrected for its size, and set against HSE06's band edges", "program": "VASP 6.6.1 for the supercells' structures, with our DFT code for their energies, our DFT code for the band edges and the permittivity, and pydefect 0.10.1 for the correction", "known_error": "Twenty-nine levels of Ti to Cu, nearly all in tetrahedral semiconductors, were 0.2 eV from measured ones on average, but both in gaps of over 3.5 eV were 0.8 too high; formation energies were 0.5 eV off for Schottky and Frenkel pairs, nearly all in halides, and a like calculation of neutral oxygen vacancies was 0.8 eV off. All those tests but the oxygen vacancies' had VASP's energies for the supercells, and not our DFT code's. The cells weren't relaxed again in our DFT code, which would usually change the energies only slightly. A capture's relaxation and emission peak are more sensitive to that."}, "notes": ["Charges from +4 to −2 were calculated, in a supercell of 64 atoms whose images lie 9.6 Å apart. There, at one mean-value k-point, away from Γ, VASP relaxed 36 defect structures with PBEsol, and then, with r²SCAN, the best at each charge that the defect held. A relaxation stops, often at its first step in the second functional, once it is predicted to gain under 4 meV more in the first or 8 meV in the second, and that gain is counted. One that runs out of steps may have up to 50 meV left. The size correction (after Kumagai and Oba) uses a static permittivity of 7.1 to 8.0 by axis.", "An electron that might trap itself beside it wasn't sought. Only the nearest neighbours are listed, so longer bonds may be left out.", "The remaining notes are on the crystal's structure and ground state.", "The gap of an oxide of Zn, Cd, In or tetravalent Sn in r²SCAN is often half the real one."], "caution": "Some of these results are doubtful; see the notes after them.", "values": {"host_band_gap_eV": 2.17, "stable_charges": [1, 0], "further_charges_may_be_stable": true, "transition_levels": [{"charges": "+1/0", "above_valence_band_eV": 1.4, "below_conduction_band_eV": 0.78}], "formation_energy_with_fermi_level_at_valence_band_top_eV": {"+1": -0.74, "0": 0.65}, "formation_energy_with_fermi_level_in_mid_gap_eV": 0.34, "growth_for_these_energies": {"favours_the_defect": "most", "chemical_potentials_from_elements_at_0_K_eV": {"Ni": -1.36, "Mg": -4.85}, "in_equilibrium_with": ["the phases into which the crystal would decompose, in its place", "solid MgO from the Materials Project", "solid Mg₃NiO₄ from the Materials Project"]}, "unpaired_electrons": {"+1": 3, "0": 2}, "capture_of_a_carrier": {"charge_before": 0, "captures": "hole", "zero_phonon_line_eV": 1.4, "relaxation_energy_eV": 0.69, "mean_phonon_energy_meV": 57, "huang_rhys_factor": 12.1, "classical_barrier_to_nonradiative_capture_eV": 0.18, "emission_peak_if_radiative_eV": 0.71, "emission_width_at_300_K_eV": 0.52}}, "structure": {"cell": {"a": 3.37, "c": 17.02}, "sites": [["Mg", "3a", 0, 0, 0], ["Cd", "3a", 0, 0, 0.4965], ["O", "3a", 0, 0, 0.3676], ["O", "3a", 0, 0, 0.8858]], "relaxed_in": "r²SCAN", "starting_structure": "a calculated one from the Alexandria database"}, "ground_state": {"method": "r²SCAN", "program": "our DFT code", "energy_above_hull_meV_per_atom": 153, "magnetic_order": "none"}, "notes_on_the_results": {"notes": ["Aligned by the mean electrostatic potential, HSE06's valence-band top lies 0.71 eV below r²SCAN's, and its conduction-band bottom 0.26 eV above r²SCAN's, whose gap is 1.20 eV with the supercell's settings. Unless it is said below, a deep level stays put while those edges move, so its depth changes by that edge's shift.", "The formation energies and levels are from single points in our DFT code with r²SCAN, at the same k-point, on the structures that VASP relaxed: the perfect cell's and the defect's at charges of +4, +2, +1, 0 and −2. The elements' energies are our DFT code's too, as the chemical potentials are. The structures, the spins, the orbitals that decide which states count and the relaxation that follows a capture are VASP's. So are r²SCAN's own gap and band edges above. Any other structure's energy is VASP's, plus the two codes' difference at the nearest of those charges.", "At a charge of 0, with two unpaired electrons and 87% of the atoms' spin on one Ni, it has 4 O at 1.93 to 2.05 Å, where Mg had 4 O at 1.94 to 2.03 Å. At a charge of +1, with three unpaired electrons and 68% of the atoms' spin on one Ni, it has 4 O at 1.82 to 1.92 Å, where Mg had 4 O at 1.94 to 2.03 Å.", "These energies put the crystal 153 meV per atom above its competing phases of other formulas, so it is taken as level with them, which narrows the chemical potentials' range or fixes them.", "At a charge of 0 the defect can capture a hole from the valence-band top, which frees 1.40 eV. The atoms then move, by 1.6 amu^½ Å in mass-weighted distance, and give 0.69 eV to phonons, so the emission peaks at 0.71 eV. Of that relaxation, 0.22 eV is the correction for the cell's size, mostly for the ions' polarisation beyond it. The motion and its forces are only those within the cell. By the forces that set off that motion, the phonons' mean energy is 57 meV, and so the Huang–Rhys factor is 12. That makes the band 0.47 eV wide at half its height in the cold, and 0.52 eV at 300 K. The two states' parabolas cross 0.18 eV up, which is the classical barrier to capture without light. Any error in HSE06's gap passes into these energies. Stiff modes rule the phonons' mean energy, so the Huang–Rhys factor is a lower bound. This isn't the light of a transition within Ni's own d or f shells, which wasn't calculated. In our tests in GaN, this method's emission peaks were 0.15 to 0.9 eV too low.", "Where Ni has a partly filled d or f shell, its levels are less sure, since r²SCAN misplaces such a shell. At a charge of +2 a state with two unpaired electrons lay lowest in PBEsol, but had some of its charge in a band. So the one that was kept, with no unpaired electrons, may be an excited state, and that charge more stable than it seems.", "With the Fermi level at the valence-band top, the formation energy is 2.89 eV at a charge of +4, 0.52 eV at +2 and 7.62 eV at −2. By these runs those charges are never stable, and in a larger cell the defect may not keep them.", "O₂ is taken as no richer than at 1000 K and 1 bar, and all else is at 0 K. With the Fermi level less than 0.74 eV above the valence-band top its energy is below zero, so it would form until it had pushed the Fermi level back. No growth is in equilibrium with so unstable a crystal. Its own atoms' chemical potentials are on average 0.15 eV higher than those that are used, and one element's may be many times that, which would shift the formation energies, but not the levels.", "The remaining notes are on the crystal's structure and ground state.", "Another structure of this formula, one from OQMD in space group R-3m, lies 95 meV per atom below the crystal."]}, "run_times": {"this_property": ["Our DFT code, r²SCAN single point (4 atoms, 196 k-points): 5 s on 4 vCPUs (Intel Xeon).", "Our DFT code, HSE06 single point (4 atoms, 256 k-points): 11 s on 16 vCPUs (Intel Xeon).", "Our DFT code, r²SCAN single point with band energies (4 atoms, 432 k-points, bands at 4 k-points): 5 s on 4 vCPUs (Intel Xeon).", "Our DFT code, r²SCAN DFPT Γ-point phonons, permittivity and Born charges with their ground state (4 atoms, 500 k-points, further k-points of its own for the field's response): 18 s on 16 vCPUs (Intel Xeon).", "pydefect, finite-size charge corrections, 40 runs: 2 to 5 s each on 4 vCPUs, summing to 1.9 min.", "Our DFT code, r²SCAN single point, 6 runs (64 atoms, 1 k-point): from 18 s to 85 s (spin-polarised) on 4 vCPUs (Intel Xeon), summing to 5.1 min.", "Its runs, timed or not, include those on the perfect crystal, and any on an element, but not those behind its hull of competing phases."]}}